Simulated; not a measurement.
{"formula": "HfTiCo2Ir2Ga2", "space_group": "P-4m2", "property": "Bader charges", "method": {"name": "r²SCAN, with Bader's analysis of the density", "program": "our DFT code", "known_error": "In our tests on over 100 crystals, our DFT code's and VASP's mean charges of an element differed by 0.01 e in the median, and by about 0.3 e at most, in perchlorates, where our DFT code's match a calculation with all the electrons."}, "notes": ["Sites are numbered by element in the order of the structure's list, and are given only where an element's atoms differ by 0.05 e or more.", "A Bader charge is not an oxidation state: in a salt it's usually smaller, and in an alloy it also counts how the atoms share the space.", "Our own script averages the atoms' charges, and gives any maximum of the density on a bond between two like atoms of a non-metal or metalloid to those atoms.", "Electrons between the atoms, as in an electride, count as an atom's unless the density has a maximum there.", "The values leave out spin–orbit coupling.", "The remaining notes are on the crystal's structure and ground state.", "r²SCAN can give a metal moments that are too large, or that the real one lacks, and can choose the wrong order."], "values": {"mean_charges_e": {"Hf": 1.67, "Ti": 1.5, "Co": -0.2, "Ir": -1.74, "Ga": 0.36}, "charges_of_unlike_sites_e": {"Ga1": 0.3, "Ga2": 0.41}, "mean_basin_volumes_Å3": {"Hf": 11.9, "Ti": 9.0, "Co": 12.8, "Ir": 21.3, "Ga": 12.2}}, "structure": {"cell": {"a": 4.302, "c": 6.135}, "sites": [["Hf", "1a", 0, 0, 0], ["Ti", "1c", 0.5, 0.5, 0.5], ["Co", "2g", 0, 0.5, 0.2608], ["Ir", "2g", 0, 0.5, 0.7399], ["Ga", "1b", 0.5, 0.5, 0], ["Ga", "1d", 0, 0, 0.5]], "relaxed_in": "r²SCAN", "starting_structure": "a calculated one from the Open Quantum Materials Database"}, "ground_state": {"method": "r²SCAN", "program": "our DFT code", "energy_above_hull_meV_per_atom": 0, "magnetic_order": "antiferromagnetic"}, "run_times": {"this_property": ["Our DFT code, r²SCAN single point with Bader charges (8 atoms, 768 k-points, spin-polarised): 60 s on 16 vCPUs (AMD EPYC)."]}}